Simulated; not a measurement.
{"formula": "EuCuSn2", "space_group": "Cmcm", "property": "Mössbauer parameters", "of": {"nucleus": "151Eu"}, "method": {"name": "r²SCAN", "program": "dft", "known_error": "In our tests its isomer shifts missed 26 measured ones by 1.3 mm/s on average, of a range of 14."}, "notes": ["The parameters are for atoms at rest. Velocities are for the γ ray of 21.54 keV. The coupling is eQVzz, for the ground level's tabulated quadrupole moment Q of +903 mb (Stone, IAEA, INDC(NDS)-0833, 2021).", "The isomer shift is against EuF₃, from the density at the nucleus by a straight line that is fitted to the measured shifts of 26 sites. It spreads the shifts of Eu(II) about half as widely again as they are measured. For Eu(III) it has held only in oxides and a fluoride. Beside Cl and Br, r²SCAN left that ion partly divalent, and its shift 4 mm/s too low. We haven't compared this nucleus's calculated couplings with measured ones.", "Spin–orbit coupling is left out, which can move the gradients at and beside Eu and Sn. In our tests it moved some heavy elements' by next to nothing, and Bi's in Bi₂Se₃ by over half.", "The gradients are those of the magnetic state, whose order, uneven filling of the orbitals or slight distortion can give a site a gradient or an asymmetry that the structure's symmetry forbids.", "In a metal, Eu that is really trivalent or of intermediate valence can come out too nearly divalent, with a shift that is several mm/s too low.", "The remaining notes are on the crystal's structure and ground state.", "r²SCAN puts Eu's filled 4f levels too high, which narrows the gap of a compound of divalent Eu or closes it, and its volume can be 5% too small.", "r²SCAN can choose the wrong magnetic order in a metal."], "caution": "The crystal's structure or ground state is in some doubt; see the notes after the results.", "values": {"sites": {"Eu": {"isomer_shift_mm_per_s": -11.2, "quadrupole_coupling_mm_per_s": 4.97, "Vzz_1e21_V_per_m2": 3.95, "asymmetry": 0.68, "Vzz_axis": "along b"}}}, "structure": {"cell": {"a": 4.503, "b": 19.188, "c": 4.522}, "sites": [["Eu", "4c", 0, 0.108, 0.25], ["Cu", "4c", 0, 0.3249, 0.25], ["Sn", "4c", 0, 0.4567, 0.25], ["Sn", "4c", 0, 0.7491, 0.25]], "relaxed_in": "r²SCAN", "starting_structure": "a calculated one from the Materials Project"}, "ground_state": {"method": "r²SCAN", "program": "dft", "energy_above_hull_meV_per_atom": 0, "magnetic_order": "antiferromagnetic"}, "notes_on_the_results": {"notes": ["No hyperfine field is given, since in our tests at Eu and Gd its contact part was 3 to 8 times the whole measured field.", "The remaining notes are on the crystal's structure and ground state.", "Spin–orbit coupling takes the ground state's density of states at the Fermi level from 0.46 to 0.66 per eV per atom. So large a change may come from a sharp peak, and is then unreliable."]}, "run_times": {"this_property": ["r²SCAN single point with electric field gradients, 2 runs (16 atoms, spin-polarised): 83 s (252 k-points) and 12 min (605 k-points) on 16 vCPUs (AMD EPYC)."]}}